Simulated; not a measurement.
{"formula": "MnIBr4", "space_group": "C2/c", "property": "band gap", "method": {"name": "HSE06, without phonons or spin–orbit coupling", "program": "dft", "known_error": "In our tests HSE06 and r²SCAN disagreed on which magnets are half-metals, as on Co₂MnSi and Co₂FeSi, and we have no test of one spin's gap against measurement."}, "notes": ["HSE06 exaggerates a metal's splitting of the spins, and can make a half-metal of one that really has no such gap, or no moments.", "The calculation keeps the crystal's symmetry, so it could miss a gap that needs orbitals or charges to order, or atoms to pair.", "The remaining notes are on the crystal's structure and ground state.", "r²SCAN+U+rVV10 can choose the wrong magnetic order, or give one to a crystal that really has none."], "caution": "The crystal's structure or ground state is in some doubt; see the notes after the results.", "structure": {"cell": {"a": 8.538, "b": 16.013, "c": 6.732, "beta": 120.87}, "sites": [["Mn", "4e", 0, 0.0488, 0.25], ["I", "4e", 0, 0.6646, 0.25], ["Br", "8f", 0.1829, 0.1842, 0.2299], ["Br", "8f", 0.2103, 0.0535, 0.6929]], "relaxed_in": "r²SCAN+U+rVV10 (U = 1.7 eV on Mn)", "starting_structure": "a calculated one from the Alexandria database"}, "values": {"band_gap_eV": 0.0, "gap_of_one_spin_eV": 2.26, "sizes_of_the_largest_moments_within_atomic_spheres_μB": {"Mn": 4.33, "I": 0.18}}, "ground_state": {"method": "r²SCAN+U+rVV10", "program": "dft", "energy_above_hull_meV_per_atom": 80, "band_gap_eV": 0.0, "band_gap_with_spin_orbit_eV": 0.0, "magnetic_order": "ferromagnetic"}, "notes_on_the_results": {"notes": ["It is a half-metal in HSE06: the minority spin has a gap of 2.26 eV, with the Fermi level about 0.4 eV above the gap's lower edge.", "In r²SCAN+U+rVV10 it is a half-metal too.", "The remaining notes are on the crystal's structure and ground state.", "The crystal's relaxation moved far from the starting structure.", "The crystal comes out as a metal with its U, which suits insulators: a U favours moments, and an order of charges or orbitals that would open a gap can be missed."]}, "run_times": {"this_property": ["HSE06 single point with band energies (12 atoms, 40 k-points, bands at 14 k-points, spin-polarised): 12 min on 16 vCPUs (AMD EPYC).", "HSE06 single point with band energies (12 atoms, 40 k-points, bands at 14 k-points, spin-polarised): 5.9 min on 32 vCPUs (AMD EPYC).", "PBEsol+U single point, 2 runs (12 atoms, 6 k-points, spin-polarised): 8 s each on 4 vCPUs (Intel Xeon).", "PBEsol+U search for the lowest filling of the orbitals (12 atoms, 6 k-points, spin-polarised, light settings): 9 s on 4 vCPUs (Intel Xeon Platinum 8488C).", "Together these used 6.3 vCPU-hours."]}}